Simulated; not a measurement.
{"formula": "Sr10Mg5W3Mo2O30", "space_group": "I4/m", "property": "orbital make-up of the electronic states", "method": {"name": "r²SCAN, with Löwdin's projections of the states", "program": "our DFT code", "known_error": "In our tests on 61 crystals, our DFT code and VASP agreed within 0.05 eV on a centre and 1 point on a share nine times in ten, but another choice of orbitals often changes a share by 10 to 60% of itself, and typically moves a centre by 0.1 eV, or by 0.3 for an early metal's d and 0.7 for a metal's p."}, "notes": ["Our DFT code projects the states on free atoms' orbitals, made orthogonal by Löwdin's method, and our own script averages over energy, so counts and shares are approximate.", "A shell's centre is the mean energy of the middle 80% of its filled states, over all its element's atoms, and its marks are the means around their 10% and 90% points. Its count includes its share of the bonds, so a formally empty shell has one too.", "What a shell has below the lowest energy that is counted, as in the 2s bands of N, O and F, is left out, so its count can be short.", "Energies are from the valence-band top, and states are counted down to −12 eV. A shell may have gaps between its marks, so its centre is a mean and needn't be a level. Weight in a distant band can pull a mark far out, and the centre too.", "The shares of the highest filled and the lowest empty state are means over any states that are degenerate with them. Those within 0.3 eV can differ, since a flatter band nearby can outweigh that state.", "The rest of the states lies in shells that aren't named, such as most elements' outer s, or in no orbital, as between the atoms. Most metals' empty p shells aren't projected on, so their neighbours' counts and shares take in part of that weight.", "The empty d shell of Sr is projected on for the shares, and not for the counts.", "The d shell of Sr is wide enough to take in part of the neighbours' states, so its weight in the filled states can be too high.", "These states are calculated without spin–orbit coupling, which would split W 5d.", "The remaining notes are on the crystal's structure and ground state.", "The gap in r²SCAN is typically 20 to 30% too narrow, by our tests."], "structure": {"cell": {"a": 5.566, "c": 39.827}, "sites": [["Sr", "4d", 0, 0.5, 0.25], ["Sr", "8g", 0, 0.5, 0.0501], ["Sr", "8g", 0, 0.5, 0.1504], ["Mg", "2a", 0, 0, 0], ["Mg", "4e", 0, 0, 0.2001], ["Mg", "4e", 0, 0, 0.3999], ["W", "2b", 0, 0, 0.5], ["W", "4e", 0, 0, 0.1001], ["Mo", "4e", 0, 0, 0.2999], ["O", "4e", 0, 0, 0.0519], ["O", "4e", 0, 0, 0.1484], ["O", "4e", 0, 0, 0.2518], ["O", "4e", 0, 0, 0.348], ["O", "4e", 0, 0, 0.4518], ["O", "8h", 0.2235, 0.2947, 0], ["O", "16i", 0.2049, 0.7232, 0.1001], ["O", "16i", 0.2061, 0.7247, 0.2999]], "relaxed_in": "r²SCAN", "starting_structure": "a calculated one from the Materials Project"}, "values": {"filled_shells": {"W 5d": {"electrons_per_atom": 3.1, "centre_eV": -4.18, "lower_mark_eV": -4.9, "upper_mark_eV": -3.4}, "Mo 4d": {"electrons_per_atom": 3.3, "centre_eV": -4.19, "lower_mark_eV": -4.9, "upper_mark_eV": -3.4}, "O 2p": {"electrons_per_atom": 5.1, "centre_eV": -2.05, "lower_mark_eV": -4.4, "upper_mark_eV": -0.4}}, "shares_within_0.3_eV_of_the_valence_band_top_percent": {"O 2p": 97, "Sr 4d": 2, "the rest": 1}, "shares_within_0.3_eV_of_the_conduction_band_bottom_percent": {"Mo 4d": 60, "O 2p": 27, "Sr 4d": 6, "W 5d": 2, "the rest": 5}, "shares_of_the_highest_filled_state_percent": {"O 2p": 98, "Sr 4d": 1, "the rest": 1}, "shares_of_the_lowest_empty_state_percent": {"Mo 4d": 65, "O 2p": 21, "Sr 4d": 8, "the rest": 5}}, "ground_state": {"method": "r²SCAN", "program": "our DFT code", "energy_above_hull_meV_per_atom": 0, "magnetic_order": "none"}, "notes_on_the_results": {"notes": ["The remaining notes are on the crystal's structure and ground state.", "The crystal's relaxation began in space group P-1 with 50 atoms in the primitive cell, and ended within 0.03 Å of the higher symmetry of space group I4/m."]}, "run_times": {"this_property": ["Our DFT code, r²SCAN single point with density of states, 2 runs (50 atoms, 75 k-points, 300-point k-mesh for the density of states): 4.8 to 5.3 min each on 16 vCPUs (AMD EPYC).", "Of these, the runs added for the analysis of the shells (methods run: r²SCAN) used 77 vCPU-minutes.", "Of these, the runs added for the analysis of the band edges (methods run: r²SCAN) used 85 vCPU-minutes.", "A calculation may also rest on runs that weren't added for it."]}}